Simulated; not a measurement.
{"formula": "RbCoCl3", "space_group": "P6_3/mmc", "property": "lattice thermal conductivity", "of": {"temperature_K": 600}, "method": {"name": "the phonons' Boltzmann equation with three-phonon, four-phonon and isotope scattering but none by spins, and wave-like tunnelling between branches, on forces from r²SCAN+U+rVV10", "program": "The DFT code, phono3py 4.13 and FourPhonon 1.3, with our own scripts for the force constants", "known_error": "In our tests near 300 K, some in PBEsol, crystals that were too anharmonic for this method or had imaginary modes came out at 0.3 to 4 times the measured value."}, "notes": ["Those differ slightly, which adds to the error of any difference between the runs, and can by itself fail a check.", "The crystal is taken as perfectly ordered, and any mixing of its elements on one kind of site, as in a solid solution, would usually lower the conductivity, and greatly if their masses differ widely.", "Wavevectors q are in the reciprocal axes of the conventional cell.", "The remaining notes are on the crystal's structure and ground state.", "In our tests on five chlorides and bromides, the gap in r²SCAN with a U was up to 1.5 eV too narrow.", "r²SCAN+U+rVV10 can choose the wrong magnetic order, or give one to a crystal that really has none."], "caution": "Some of these results are doubtful; see the notes after them.", "structure": {"cell": {"a": 6.951, "c": 5.897}, "sites": [["Rb", "2c", "1/3", "2/3", 0.25], ["Co", "2a", 0, 0, 0], ["Cl", "6h", 0.8378, 0.6756, 0.25]], "relaxed_in": "r²SCAN+U+rVV10 (U = 2.3 eV on Co)", "starting_structure": "a calculated one from the Materials Project"}, "values": {"conductivity_W_per_m_K": null}, "ground_state": {"method": "r²SCAN+U+rVV10", "program": "dft", "energy_above_hull_meV_per_atom": 0, "magnetic_order": "antiferromagnetic"}, "notes_on_the_results": {"notes": ["The conductivity isn't settled, since in displacements as large as thermal motion's at 600 K the cubic forces are 36.7% of the harmonic ones, and we trust force constants of the lattice at rest only up to 30%. The fitted force constants give no imaginary phonon.", "Its phonons' widths are on average 16.0% of their frequencies, counting none as over 100%, where we trust this perturbation theory only up to 8%. Without four-phonon scattering, whose calculated rates are unsure once they are so high, the mean width would be 10.6%. The solution itself came to 0.68 W/(m K), as a mean over directions. That and the figures below may be far off, and count as no values. In our tests, crystals that were too anharmonic mostly came out at 0.4 to 0.9 times their measured conductivities, but CuI at 4 times. The force constants were fitted to the forces in 34 randomly displaced supercells, with Born charges found by perturbation theory with PBEsol+U, on the crystal as relaxed in that, with a U of 3.32 eV on Co.", "By direction, the solution came to 0.38 W/(m K) in the plane of a and b, and 1.28 along c.", "The forces are those of the antiferromagnetic state that was calculated, at 0 K. Its spins or orbitals then have less symmetry than the crystal, so the fit averages the force constants over their domains, and misses the harmonic forces by 5.0%. Heat that the spins carry is left out, and so is their scattering of phonons. That scattering would lower the lattice's part, above all where the spins are disordered. In our test at 300 K, MnF₂, MnO and MnTe, and NiO and Fe₂O₃ with a U, came out at 0.7 to 1.4 times their measured conductivities, but Cr₂O₃ at 3.4 times.", "The heat capacity is 1.66 MJ/(m³ K). In displacements as large as classical thermal motion's, the cubic forces are 37% of the harmonic ones. The strongest bonds set that figure, which says little of a loosely held atom. Over all the modes, most of which carry little heat, the phonons' widths are on average 16.0% of their frequencies, and would be 10.6% without four-phonon scattering. Four-phonon collisions make 32% of the scattering of those that carry the heat.", "Half of the heat is carried by phonons below 56 cm⁻¹, and nine tenths below 194, in a spectrum that reaches 289. Half is carried by free paths of over 2.4 nm, in modes that hold 3.3% of the heat capacity. Half is carried by phonons that are faster than 2.5 km/s, and half by those that live longer than 0.89 ps. These medians follow whichever modes still carry the heat, so more scattering can raise them. Those figures are of the mean over directions. In the worst one, half of the heat is carried by modes that hold 0.42% of the heat capacity, and the carriers' velocities have a median component that way of 1.6 km/s, and their lifetimes a median of 1.7 ps. In the best, those are 2.6%, 2.7 km/s and 0.78 ps.", "By frequency, in steps of 25 cm⁻¹ from zero, the shares of the heat are 21, 24, 11, 10, 7, 9, 5, 5 and 5%, with 4% above 225. By branch, counted from the lowest at each wavevector, the first 6 carry 16, 15, 14, 4, 2 and 1%, and the other 24 together 48%.", "These are the 8 modes with the largest shares of the heat on this mesh of 891 wavevectors, each with its number of equivalent wavevectors, its frequency, speed and lifetime, and their joint share: branch 3 at q = (1/9, 0, 0), ×6, 22 cm⁻¹, 3.5 km/s, 6.4 ps, 3.5%; branch 2 at q = (1/9, 1/9, 1/11), ×12, 23 cm⁻¹, 3.4 km/s, 3.8 ps, 2.7%; branch 1 at q = (2/9, 1/9, 1/11), ×24, 26 cm⁻¹, 3.5 km/s, 1.8 ps, 2.5%; branch 3 at q = (1/9, 0, 1/11), ×12, 24 cm⁻¹, 3.0 km/s, 3.6 ps, 2.5%; branch 2 at q = (1/9, 0, 1/11), ×12, 20 cm⁻¹, 2.3 km/s, 5.8 ps, 2.4%; branch 2 at q = (1/9, 0, 0), ×6, 13 cm⁻¹, 2.0 km/s, 11 ps, 2.0%; branch 3 at q = (0, 0, 1/11), ×2, 21 cm⁻¹, 3.9 km/s, 6.6 ps, 1.4%; branch 11 at q = (1/3, 2/9, 4/11), ×24, 95 cm⁻¹, 3.5 km/s, 1.0 ps, 1.4%. The modes nearest Γ also stand for the longer waves that the mesh misses, so their shares, and those of the lowest frequencies, depend on the mesh. The four-phonon rates are sampled at random, so the lifetime and share of a mode that is scattered mostly that way can be far off.", "It would be 41% higher without four-phonon scattering, the same with one isotope of each element, and 1% lower by relaxation times, which treat every collision as resisting the flow. Tunnelling between modes gives 31% of it, or 0.21 W/(m K), which is left out of the shares of the heat above. Our own correction for the longest sound waves, which phono3py's mesh samples poorly, gives 4% of the conductivity. In grains of 100 nm, whose walls scatter every phonon, it is 0.66 W/(m K), or 97% as much. That includes 0.21 W/(m K) of tunnelling, which was calculated again with the walls' scattering added to the modes' widths. Of the heat in those grains, tunnelling aside, half is carried below 61 cm⁻¹ and nine tenths below 197, and the lowest three branches carry 43%. With tunnelling, the conductivity within such a grain is 0.36 W/(m K) along a, 0.36 along b and 1.24 along c. Tunnelling isn't calculated again for the mean values without four-phonon scattering and with one isotope of each element, but is held at 0.21 W/(m K).", "By the fitted force constants, the lowest optical mode at Γ is 49 cm⁻¹, moving the atoms mostly along c, with 100% of its kinetic energy on Rb; and the lowest mode of the waves that double the cell, at M, is 14 cm⁻¹, moving the atoms mostly along c, with 61% of its kinetic energy on Cl and 34% on Co. Under 40 cm⁻¹ the fit can be off by tens of cm⁻¹, and can hide a weak instability. A mode can be low because its atoms are heavy, so these shares needn't show which atom is held most loosely.", "At 600 K its phonons are strongly damped. Heat then also shifts their frequencies, which is left out, and can change the value by a third or more.", "In its harmonic spectrum, by frozen waves, a mode at Γ or on the zone's boundary is too soft, beside the calculation's noise, to be sure of its frequency or that it's real."]}, "run_times": {"this_property": ["Drawing of randomly displaced supercells: 2 s on 4 vCPUs (AMD EPYC).", "r²SCAN+U+rVV10 single point, with its SCF unconverged, 10 runs (spin-polarised): from 14 min (100 atoms, 2 k-points) to 50 min (100 atoms, 6 k-points) on 16 vCPUs (AMD EPYC), summing to 4.0 h.", "r²SCAN+U+rVV10 single point, 10 runs (spin-polarised): from 33 min (100 atoms, 2 k-points) to 80 min (100 atoms, 6 k-points) on 32 vCPUs, summing to 7.8 h.", "r²SCAN+U+rVV10 single point, 11 runs (spin-polarised): from 14 min (60 atoms, 2 k-points) to 44 min (80 atoms, 2 k-points) on 16 vCPUs, summing to 5.2 h.", "r²SCAN+U+rVV10 single point, 2 runs (spin-polarised): 4.0 min (100 atoms, 2 k-points) and 4.5 min (60 atoms, 2×2×2 k-mesh) on 16 vCPUs (AMD EPYC).", "r²SCAN+U+rVV10 single point, 15 runs (spin-polarised): from 2.0 min (80 atoms, 2 k-points) to 6.7 min (100 atoms, 3 k-points) on 16 vCPUs (AMD EPYC), summing to 53 min.", "PBEsol+U single point, 4 runs (20 atoms, spin-polarised): from 13 s (12 k-points, light settings) to 29 s (24 k-points) on 4 vCPUs (AMD EPYC), summing to 80 s.", "PBEsol+U single point (20 atoms, 80 k-points, spin-polarised): 18 s on 16 vCPUs (AMD EPYC).", "PBEsol+U search for the lowest filling of the orbitals, 2 runs (20 atoms, 8 k-points, spin-polarised, light settings): 19 to 93 s each on 4 vCPUs (AMD EPYC).", "PBEsol+U relaxation (20 atoms, 24 k-points, spin-polarised, 5 steps): 13 s on 16 vCPUs (AMD EPYC).", "PBEsol+U single point with band energies, 2 runs (20 atoms, 80 k-points, spin-polarised): 16 s (bands at 17 k-points) and 26 s (bands at 59 k-points) on 16 vCPUs (AMD EPYC).", "PBEsol+U DFPT permittivity and Born charges with their ground state (20 atoms, 36 k-points, 144-point k-mesh for the field's response in a reduced basis, spin-polarised): 3.3 min on 16 vCPUs (AMD EPYC).", "phono3py and FourPhonon, phonon Boltzmann transport with three-phonon scattering and randomly sampled four-phonon processes, after a fit of force constants to given forces (10 atoms, 891 three-phonon q-points): 2.8 min on 16 vCPUs (AMD EPYC).", "Together these used 416 vCPU-hours."]}}